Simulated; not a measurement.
{"formula": "C12H24MgO2", "space_group": "P-1", "property": "band gap under pressure", "method": {"name": "r²SCAN+rVV10, from cells of slightly less and more volume with the shape and atoms relaxed, at 0 K", "program": "dft", "known_error": "In our tests of r²SCAN on nine mostly stiff crystals without moments, the gap's dE/d ln V was on average 1.0 eV from the measured one and its dE/dP 7 meV per GPa, though a soft crystal's error per GPa can be many times that."}, "notes": ["Its molecules, chains or layers are only weakly bound to one another, so the modulus, and any slope per GPa, is rough.", "The remaining notes are on the crystal's structure and ground state.", "The gap in r²SCAN+rVV10 is typically 20 to 30% too narrow, by our tests."], "caution": "The crystal's structure or ground state is in some doubt; see the notes after the results.", "values": {"gap_slope_with_pressure_meV_per_GPa": 270, "gap_slope_with_log_volume_eV": -3.44, "least_direct_gap_slope_with_log_volume_eV": -3.12, "hydrostatic_bulk_modulus_GPa": 12.7}, "structure": {"cell": {"a": 7.225, "b": 7.734, "c": 11.6, "alpha": 86.19, "beta": 81.33, "gamma": 70.58}, "sites": [["Mg", "2i", 0.2162, 0.1607, 0.2326], ["H", "2i", 0.052, 0.571, 0.1449], ["H", "2i", -0.076, 0.9592, 0.3618], ["H", "2i", 0.0675, 0.3548, 0.6235], ["H", "2i", 0.0623, 0.9235, 0.0776], ["H", "2i", 0.1451, 0.2264, 0.8133], ["H", "2i", 0.137, 0.6109, 0.569], ["H", "2i", 0.136, 0.7007, 0.9055], ["H", "2i", 0.1895, 0.5609, 0.3261], ["H", "2i", 0.1811, 0.1942, 0.4641], ["H", "2i", 0.1737, 0.3251, 0.0128], ["H", "2i", 0.2825, 0.7506, 0.5903], ["H", "2i", 0.2661, 0.8257, 0.8092], ["H", "2i", 0.1581, 0.8535, 0.4112], ["H", "2i", 0.282, 0.7369, 0.0934], ["H", "2i", 0.3619, 0.2895, 0.4062], ["H", "2i", 0.312, -0.0024, 0.9578], ["H", "2i", 0.3921, 0.4189, 0.8553], ["H", "2i", 0.3497, 0.3541, 0.6696], ["H", "2i", 0.3975, 0.3182, 0.0541], ["H", "2i", 0.3883, 1.029, 0.6233], ["H", "2i", 0.4704, 0.1106, 0.8866], ["H", "2i", 0.5268, 0.4576, 0.6101], ["H", "2i", 0.4303, 0.8762, 0.4336], ["H", "2i", 0.537, 0.5577, 0.7982], ["C", "2i", 0.0118, 0.6999, 0.1906], ["C", "2i", 0.052, 0.6728, 0.3174], ["C", "2i", 0.0703, 0.8555, 0.3423], ["C", "2i", 0.1371, 0.8173, 0.1377], ["C", "2i", 0.2239, 0.6425, 0.6286], ["C", "2i", 0.222, 0.7021, 0.8199], ["C", "2i", 0.3144, 0.1696, 0.3986], ["C", "2i", 0.3005, 0.2341, 0.0534], ["C", "2i", 0.4007, 0.5289, 0.7931], ["C", "2i", 0.3881, 0.479, 0.6686], ["C", "2i", 0.4127, 0.07, 0.9746], ["C", "2i", 0.4736, -0.0013, 0.4383], ["O", "2i", 0.0932, 0.7092, 0.7345], ["O", "2i", 0.1719, 0.9066, 0.235]], "relaxed_in": "r²SCAN+rVV10", "starting_structure": "a measured one from the Crystallography Open Database"}, "ground_state": {"method": "r²SCAN+rVV10", "program": "dft", "energy_above_hull_meV_per_atom": 224, "band_gap_eV": 3.75, "magnetic_order": "none"}, "notes_on_the_results": {"notes": ["With 2% less and more volume (steps of 0.02 in ln V), and the shape and atoms relaxed, the pressure changes by +0.28 and −0.23 GPa, which is a bulk modulus of 12.7 GPa. Each 1% of volume changes a by 0.42%, b by 0.43% and c by 0.14%, and the angles too.", "The r²SCAN+rVV10 gap changes by +66 meV when squeezed and by −71 meV when stretched, so dE/d ln V is −3.44 eV and dE/dP is 269.5 meV per GPa.", "The least direct gap changes by +60 meV when squeezed and by −65 meV when stretched, so its dE/d ln V is −3.12 eV and its dE/dP is 244.6 meV per GPa.", "The remaining notes are on the crystal's structure and ground state.", "The crystal's relaxation moved far from the starting structure.", "Its volume ends 8% smaller than in the measured structure from which it began. The calculation leaves out thermal and zero-point expansion."]}, "run_times": {"this_property": ["r²SCAN+rVV10 relaxation in a fixed cell, 11 runs (78 atoms, 75 k-points): from 29 s (1 step) to 2.3 min (9 steps) on 16 vCPUs, summing to 16 min.", "r²SCAN+rVV10 single point with band energies, 3 runs (78 atoms, 18 k-points): from 13 s (bands at 24 k-points) to 28 s (bands at 40 k-points) on 16 vCPUs (AMD EPYC), summing to 57 s.", "Together these used 4.5 vCPU-hours."]}}